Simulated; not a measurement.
{"formula": "PtGa5", "space_group": "I4/mcm", "property": "plasma frequency and Fermi velocity", "method": {"name": "r²SCAN", "program": "The DFT code and BoltzTraP2 26.3.1", "known_error": "In our tests on 28 metals, its plasma frequencies missed the measured ones by 13% in the median and were mostly too high, most of all in the magnets Fe and FeSn, at 1.7 and 2.6 times the measured."}, "notes": ["BoltzTraP2 interpolated the bands from 641 irreducible k-points. The sums over the Fermi surface are at 300 K, without spin–orbit coupling. The plasma frequency is Drude's, unscreened. All electrons are taken to have one mean free path λ, which isn't calculated. Correlations that make electrons heavier are left out."], "caution": "The crystal's structure or ground state is in some doubt; see the notes after the results.", "structure": {"cell": {"a": 6.452, "c": 9.875}, "sites": [["Pt", "4a", 0, 0, 0.25], ["Ga", "4c", 0, 0, 0], ["Ga", "16l", 0.1434, 0.6434, 0.14]], "relaxed_in": "r²SCAN", "starting_structure": "a calculated one from the Alexandria database"}, "values": {"plasma_frequency_eV": 4.43, "rms_fermi_velocity_1e5_m_per_s": 10.1, "resistivity_times_mean_free_path_1e-16_ohm_m2": 26.9, "lowest_plasma_frequency_eV": 2.91, "highest_plasma_frequency_eV": 6.47, "resistivity_times_mean_free_path_along_best_axis_1e-16_ohm_m2": 13.8, "resistivity_times_mean_free_path_along_worst_axis_1e-16_ohm_m2": 51.2}, "ground_state": {"method": "r²SCAN", "program": "dft", "energy_above_hull_meV_per_atom": 25, "magnetic_order": "none"}, "notes_on_the_results": {"notes": ["The plasma frequency is 2.91 eV in the ab plane and 6.47 along c, with a root mean square of 4.43. On their own k-mesh, these sums have 0.13 states per eV and atom at the Fermi level.", "The resistivity times λ is 51.2 × 10⁻¹⁶ Ω m² in the ab plane and 13.8 along c, with a harmonic mean of 26.9.", "The remaining notes are on the crystal's structure and ground state.", "The crystal lies 25 meV per atom above another structure of this formula, one from the Materials Project in space group P2_1/m."]}, "run_times": {"this_property": ["r²SCAN single point with band energies (12 atoms, 6×6×6 k-mesh, bands at 40 k-points): 10 s on 4 vCPUs (AMD EPYC).", "r²SCAN single point with band energies, 6 runs (12 atoms, 6×6×6 k-mesh): from 8 s (bands at 244 k-points) to 64 s (bands at 320 k-points) on 16 vCPUs, summing to 2.5 min.", "BoltzTraP2, band interpolation and Boltzmann transport, 4 runs (12 atoms, 4 bands): from 8 s (40 irreducible k-points) to 12 s (641 irreducible k-points) on 4 vCPUs (Intel Xeon), summing to 40 s.", "Together these used 44 vCPU-minutes."]}}